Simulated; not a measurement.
{"formula": "NdPO4", "space_group": "P2_1/c", "property": "relaxed structure and ground state", "method": {"name": "PBE0", "program": "our DFT code", "in_general": "The crystal is relaxed with density functional theory in our DFT code, a plane-wave PAW code, using PBE0, a hybrid functional with a quarter of exact exchange, with spin. DFT starts from a learned potential's guess (PET-MAD or PET-OMat) where that lies near the starting structure, and from the starting structure too where the guess goes far. A few collinear magnetic orders are tried wherever a moment survives, and the relaxation keeps the starting symmetry unless such an order lowers it. All this is at 0 K, for perfectly ordered crystals, without zero-point energy, spin–orbit coupling, a Hubbard U or long-range dispersion forces. Here r²SCAN relaxes each crystal first and searches its magnetic orders. PBE0 then relaxes it again on a coarser k-mesh, and its energy is corrected to the usual mesh by the change that r²SCAN shows between the two. In HSE06, where we tested it, that leaves an error of about 2 meV per atom in an insulator, and up to 20 in a metal. Where both functionals give a crystal no moments and a gap of over 0.15 eV, and r²SCAN shows that the coarser mesh displaces its structure, that is corrected in the same way.", "caveats": ["Holding 4f in the core can leave false steps in formation energy against La and Lu, which keep it in the valence. We haven't measured them in PBE0. A frozen 4f shell overstates the lanthanides' contraction. In our r²SCAN tests against measured cells, insulators' volumes were typically 2% too large with Pr or Nd and 1 to 2% too small with Dy to Tm, against 0.5% too large with Y, La or Lu.", "Our PAW files hold the 4f electrons of Nd in the core, as those of a trivalent ion, so its 4f moments and levels are left out unless a method treats that shell by name."]}, "notes": ["Nd is calculated as trivalent, with its 4f electrons held in the core, so their moment and levels are left out. Its PAW file is pslibrary's, regenerated by Quantum ESPRESSO 7.5's atomic code with an added f projector that was set by agreement with VASP.", "Holding 4f in the core can leave false steps in formation energy against La and Lu, which keep it in the valence. We haven't measured them in PBE0. A frozen 4f shell overstates the lanthanides' contraction. In our r²SCAN tests against measured cells, insulators' volumes were typically 2% too large with Pr or Nd and 1 to 2% too small with Dy to Tm, against 0.5% too large with Y, La or Lu."], "structure": {"cell": {"a": 6.408, "b": 6.987, "c": 8.139, "beta": 125.93}, "sites": [["Nd", "4e", 0.1864, 0.1568, 0.2838], ["P", "4e", 0.3079, 0.6612, 0.1967], ["O", "4e", 0.1171, 0.669, 0.6181], ["O", "4e", 0.1887, 0.5048, 0.2498], ["O", "4e", 0.337, 0.6023, 0.0292], ["O", "4e", 0.4165, 0.2114, 0.1257]], "relaxed_in": "PBE0", "starting_structure": "a measured one from the Crystallography Open Database", "before_relaxation": {"space_group": "P2_1/c", "cell": {"a": 6.405, "b": 6.95, "c": 8.123, "beta": 126.33}, "sites": [["Nd", "4e", 0.1823, 0.1581, 0.2818], ["P", "4e", 0.309, 0.6626, 0.1963], ["O", "4e", 0.1172, 0.6669, 0.6185], ["O", "4e", 0.1928, 0.5046, 0.2498], ["O", "4e", 0.3326, 0.604, 0.0253], ["O", "4e", 0.4122, 0.2153, 0.1249]]}}, "values": {"volume_Å3_per_atom": 12.29, "density_g_per_cm3": 5.38, "formation_energy_eV_per_atom": -3.155, "band_gap_eV": 8.26, "least_direct_gap_eV": 8.32, "magnetic_order_without_4f_moments": "none"}, "measured": ["Measured at an unlisted temperature: a = 6.405 Å, b = 6.950 Å, c = 8.123 Å and β = 126.33° (Ni et al., American Mineralogist 80, 21, 1995; COD 9001650). The relaxed volume is 1.3% larger. In the measured cell, the relaxed fractional coordinates put every atom within 0.04 Å of its measured place."], "notes_on_the_results": {"notes": ["Relaxed NdPO₄: space group P2_1/c, 24 atoms in the primitive cell, 12.29 Å³ per atom, 5.38 g/cm³", "Neighbours: Nd has 9 O at 2.44 to 2.78 Å [1 more O at 3.25 Å]. P has 4 O (2 at 1.53, 1 at 1.54 and 1 at 1.55 Å). O1 has 1 P at 1.55 Å and 3 Nd (1 at 2.55, 1 at 2.65 and 1 at 2.78 Å). O2 has 1 P at 1.53 Å and 2 Nd at 2.45 and 2.49 Å. O3 has 1 P at 1.54 Å and 2 Nd at 2.44 and 2.52 Å. O4 has 1 P at 1.53 Å and 2 Nd at 2.44 and 2.49 Å.", "Formation energy: −3.155 eV per atom, from double hcp Nd (space group P6_3/mmc), black P (space group Cmce; measured enthalpies start from red P or else from white P, which lies higher) and O₂ molecules.", "Magnetism: no moments. Nd's 4f moment is left out, since its 4f electrons are held in the core.", "r²SCAN had relaxed the crystal to 12.28 Å³ per atom.", "Band gap (PBE0): 8.26 eV, indirect, from the zone-boundary point k = (0.5, 0, 0) to Γ. The least direct gap is 8.32 eV, at Γ. On this structure r²SCAN's gap is 6.35 eV, and its least direct gap is 6.41 eV. Here k is in the reciprocal axes of the conventional cell."]}, "run_times": {"this_calculation": ["The learned potential PET-OMat, first guess at the structure, which DFT may not use (24 atoms): 10 s on 4 vCPUs (Intel Xeon).", "Our DFT code, r²SCAN single point, 2 runs (24 atoms): 5 s (12 k-points) and 32 s (36 k-points, spin-polarised) on 4 vCPUs (AMD EPYC).", "Our DFT code, r²SCAN single point, 2 runs (24 atoms): 6 s (150 k-points) and 10 s (126 k-points) on 16 vCPUs.", "Our DFT code, r²SCAN relaxation (24 atoms, 36 k-points, 7 steps): 28 s on 16 vCPUs (AMD EPYC).", "Our DFT code, PBE0 relaxation (24 atoms, 12 k-points, 6 steps): 2.2 min on 16 vCPUs (AMD EPYC).", "Our DFT code, r²SCAN single point with band energies (24 atoms, 36 k-points, bands at 99 k-points): 11 s on 16 vCPUs (AMD EPYC).", "Our DFT code, r²SCAN single point with band energies (24 atoms, 36 k-points, bands at 18 k-points): 14 s on 4 vCPUs (AMD EPYC).", "Our DFT code, PBE0 single point with band energies (24 atoms, 3×3×3 k-mesh, bands at 5 k-points): 2.4 min on 16 vCPUs (AMD EPYC).", "Together these used 93 vCPU-minutes."]}}